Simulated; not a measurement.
{"material": "amorphous Si₀.₅Zr₀.₅O₁.₂₂N₀.₅₂ on GaN", "family": "amorphous insulators on GaN and silicon carbide", "design": {"channel": "GaN", "host": "Zr", "guest": "Si", "share": 0.5, "nitrogen": 0.3}, "what": "one cell of amorphous Si₀.₅Zr₀.₅O₁.₂₂N₀.₅₂", "formula": "Zr21N22O51Si21", "method": "Quenched from the melt with the learned potential PET-MAD, which also gave the vibrations, and relaxed with its cell in r²SCAN (our DFT code). The gap with vibrations is from one snapshot, so its difference from the gap at rest is noisy. A gap is at Γ. It passes over one filled level for every 20 anions, and up to as many empty ones that are spread over fewer than ten atoms. The optical permittivity is from r²SCAN in VASP.", "check_against_measurements": {"summary": "Barriers for holes were compared with 18 photoemission values from three groups, mostly of simple oxides on GaN. A change of insulator within one group's values was 0.63 eV off, against 1.03 eV for predicting no change, but among the metal oxides alone it was hardly better than predicting no change. Barriers for electrons failed the same check (1.6 eV off, no better than no change), and oxynitrides, the interface's own dipole and the other properties are unchecked.", "properties": {"barrier for holes": {"bar": "missed, with an error in a change of 0.63 eV, where 0.5 was allowed and predicting no change gives 1.03", "least_change_taken_as_resolved": "0.65 eV"}}, "failed": {"barrier for electrons": "an error in a change of 1.63 eV, against a bar of 0.50 and 1.60 for predicting no change"}}, "known_limit": "Against 12 measured cases on GaN and SiC, ten of this method's conduction edges were within about 0.8 eV, as often high as low. MgO's was about 3 eV too low, and that of an oxide of Al and Ti 1.5 eV too high. So a change in the barrier for electrons between insulators was no better than predicting none.", "caveats": ["By our own rule, a cell is partly crystallised if its cations' strongest Bragg peak is over half a perfect crystal's. Glassy ones have 0.15 to 0.4 of it, and some lie between.", "The hybrid's gaps of these glasses can miss those of real films by about 2 eV either way. Silica's is 9.9 eV against a measured 8.9 (Afanas'ev and Stesmans, 2000), and MgO's barriers on GaN are 2.3 eV for holes and 0.1 for electrons, against a measured 1.2 and 2.8 (Supardan and colleagues, 2019)."], "quench_ps": 14.1, "partly_crystallised": false, "density_g_cm3": 3.668, "optical_permittivity_zz": 3.716, "gap_ev": {"r2scan": 3.336, "hse06": 4.22, "dielectric_dependent_pbe0": 5.138, "dielectric_dependent_pbe0_with_vibrations": 4.993}, "cations": {"Si": {"anions_around": 4.0, "median_bond_angstrom": 1.658}, "Zr": {"anions_around": 5.905, "median_bond_angstrom": 2.149}}, "largest_force_left_ev_angstrom": 0.044, "structure_from_learned_potential": {"lattice_angstrom": [[11.88, 0.0, 0.0], [0.0, 11.88, 0.0], [0.0, 0.0, 11.88]], "sites_fractional": [["O", 0.3693, 0.5539, 0.1682], ["O", 0.5222, 0.0772, 0.9711], ["O", 0.8026, 0.2343, 0.6268], ["N", 0.9839, 0.3638, 0.9835], ["Si", 0.2829, 0.037, 0.0757], ["O", 0.5096, 0.1569, 0.7174], ["O", 0.542, 0.0025, 0.219], ["Si", 0.0872, 0.3968, 0.0805], ["Zr", 0.0929, 0.454, 0.5275], ["Si", 0.1891, 0.193, 0.4396], ["N", 0.0215, 0.0264, 0.854], ["Si", 0.4699, 0.6946, 0.7855], ["Zr", 0.89, 0.7764, 0.8799], ["O", 0.8686, 0.7038, 0.0663], ["Si", 0.9919, 0.9666, 0.726], ["O", 0.7564, 0.6419, 0.5713], ["Si", 0.5102, 0.4795, 0.7148], ["Zr", 0.9151, 0.0335, 0.4381], ["Si", 0.4631, 0.1961, 0.0129], ["Si", 0.8693, 0.3497, 0.6517], ["O", 0.913, 0.0554, 0.6491], ["N", 0.7361, 0.0269, 0.4305], ["O", 0.9418, 0.3341, 0.7664], ["O", 0.8335, 0.7601, 0.3861], ["Zr", 0.9272, 0.5495, 0.0051], ["Zr", 0.5332, 0.6025, 0.1676], ["O", 0.5402, 0.2857, 0.0809], ["N", 0.0643, 0.7873, 0.9392], ["O", 0.7773, 0.4504, 0.0171], ["N", 0.3613, 0.1534, 0.1069], ["O", 0.4861, 0.7691, 0.2068], ["Si", 0.0021, 0.4679, 0.2558], ["O", 0.7268, 0.4671, 0.4386], ["Zr", 0.3374, 0.5168, 0.0161], ["Zr", 0.1274, 0.7872, 0.6273], ["O", 0.1883, 0.7177, 0.7612], ["Zr", 0.2015, 0.0849, 0.7885], ["Zr", 0.3852, 0.1293, 0.2782], ["N", 0.1611, 0.0296, 0.1445], ["O", 0.4185, 0.5656, 0.7791], ["O", 0.064, 0.1361, 0.4165], ["N", 0.7974, 0.1271, 0.8419], ["O", 0.9513, 0.3789, 0.5482], ["N", 0.3706, 0.9541, 0.3242], ["Si", 0.1389, 0.678, 0.885], ["O", 0.6029, 0.4445, 0.8093], ["O", 0.2946, 0.2066, 0.7223], ["O", 0.5642, 0.9545, 0.8053], ["N", 0.8575, 0.4561, 0.2503], ["N", 0.5213, 0.9674, 0.5633], ["O", 0.0292, 0.6643, 0.56], ["Zr", 0.9563, 0.1945, 0.9013], ["Zr", 0.063, 0.149, 0.2262], ["O", 0.6091, 0.7713, 0.4095], ["O", 0.4159, 0.7711, 0.8844], ["Zr", 0.8848, 0.7591, 0.5465], ["N", 0.6068, 0.4458, 0.2357], ["O", 0.2483, 0.6391, 0.9593], ["N", 0.7405, 0.0459, 0.0957], ["O", 0.4571, 0.7538, 0.6627], ["Si", 0.5963, 0.3074, 0.2074], ["Si", 0.7277, 0.4905, 0.3029], ["O", 0.1195, 0.2256, 0.848], ["Si", 0.7499, 0.7735, 0.0754], ["O", 0.4384, 0.3657, 0.6918], ["O", 0.3691, 0.989, 0.7382], ["N", 0.0401, 0.3272, 0.2042], ["O", 0.6522, 0.6763, 0.0567], ["N", 0.2583, 0.01, 0.9355], ["N", 0.9042, 0.06, 0.2676], ["O", 0.0622, 0.5074, 0.3695], ["O", 0.9363, 0.9248, 0.0827], ["O", 0.522, 0.2241, 0.2952], ["Si", 0.8786, 0.0403, 0.1248], ["Zr", 0.5976, 0.7283, 0.5754], ["Si", 0.6671, 0.9748, 0.5427], ["Zr", 0.6921, 0.0183, 0.934], ["N", 0.0514, 0.5279, 0.1327], ["O", 0.7749, 0.4455, 0.6577], ["Si", 0.5034, 0.0208, 0.6985], ["Zr", 0.4175, 0.9327, 0.9037], ["O", 0.9809, 0.8939, 0.4912], ["Si", 0.7158, 0.7544, 0.3227], ["O", 0.2312, 0.2044, 0.3073], ["Si", 0.4491, 0.8981, 0.2149], ["O", 0.5082, 0.5363, 0.0062], ["N", 0.0493, 0.5657, 0.8787], ["O", 0.821, 0.6235, 0.8681], ["Si", 0.7975, 0.1207, 0.7011], ["Zr", 0.0788, 0.9428, 0.9997], ["O", 0.7248, 0.8257, 0.2036], ["Si", 0.4171, 0.2493, 0.7575], ["O", 0.7227, 0.8531, 0.5865], ["N", 0.7246, 0.246, 0.2155], ["O", 0.3758, 0.9253, 0.0931], ["O", 0.1806, 0.3133, 0.4972], ["O", 0.6932, 0.6252, 0.2786], ["O", 0.1227, 0.97, 0.6723], ["O", 0.2538, 0.8249, 0.5272], ["Zr", 0.8517, 0.3255, 0.1262], ["O", 0.1497, 0.4625, 0.684], ["O", 0.6905, 0.0531, 0.6547], ["O", 0.421, 0.2606, 0.8975], ["Zr", 0.6662, 0.5546, 0.9162], ["Zr", 0.3534, 0.9495, 0.4919], ["Si", 0.704, 0.5136, 0.5647], ["N", 0.7512, 0.8561, 0.9552], ["N", 0.9448, 0.8322, 0.7155], ["O", 0.2062, 0.3966, 0.0065], ["Zr", 0.0951, 0.407, 0.8295], ["O", 0.2837, 0.1058, 0.4893], ["N", 0.5687, 0.5427, 0.5985], ["N", 0.9499, 0.1557, 0.0725], ["O", 0.6046, 0.6793, 0.8039], ["Zr", 0.6915, 0.0798, 0.2613]]}, "structure_after_r2scan": {"lattice_angstrom": [[11.957, 0.377, -0.103], [0.377, 11.856, 0.277], [-0.103, 0.277, 11.609]], "sites_fractional": [["O", 0.378, 0.5413, 0.1723], ["O", 0.5274, 0.0963, 0.9737], ["O", 0.819, 0.2363, 0.6142], ["N", 0.988, 0.3616, 0.981], ["Si", 0.2846, 0.0465, 0.0734], ["O", 0.5078, 0.1675, 0.7208], ["O", 0.5423, 0.0015, 0.228], ["Si", 0.0887, 0.3886, 0.0836], ["Zr", 0.0882, 0.4573, 0.5319], ["Si", 0.1791, 0.1764, 0.4557], ["N", 0.0342, 0.0241, 0.8487], ["Si", 0.4468, 0.7114, 0.767], ["Zr", 0.8954, 0.7819, 0.8877], ["O", 0.8665, 0.6978, 0.0668], ["Si", 0.0018, 0.9569, 0.7267], ["O", 0.754, 0.6363, 0.5792], ["Si", 0.5001, 0.4934, 0.7068], ["Zr", 0.9194, 0.018, 0.4382], ["Si", 0.4567, 0.2088, 0.015], ["Si", 0.8682, 0.3537, 0.6511], ["O", 0.919, 0.0471, 0.6416], ["N", 0.7425, 0.0254, 0.4314], ["O", 0.9488, 0.3331, 0.7641], ["O", 0.8344, 0.7535, 0.3929], ["Zr", 0.9273, 0.5436, 0.9909], ["Zr", 0.5311, 0.6066, 0.168], ["O", 0.5153, 0.3077, 0.0862], ["N", 0.0774, 0.7781, 0.9424], ["O", 0.774, 0.4546, 0.0077], ["N", 0.3575, 0.1604, 0.1076], ["O", 0.4847, 0.7689, 0.2188], ["Si", 0.9998, 0.4582, 0.2567], ["O", 0.7234, 0.4605, 0.447], ["Zr", 0.3517, 0.492, 0.0212], ["Zr", 0.1262, 0.7795, 0.6085], ["O", 0.1899, 0.7107, 0.7526], ["Zr", 0.207, 0.0859, 0.7698], ["Zr", 0.395, 0.1302, 0.2826], ["N", 0.165, 0.0301, 0.1404], ["O", 0.405, 0.5842, 0.7587], ["O", 0.0592, 0.1221, 0.4179], ["N", 0.81, 0.1301, 0.8381], ["O", 0.9385, 0.4095, 0.55], ["N", 0.3751, 0.9586, 0.3407], ["Si", 0.1434, 0.667, 0.8784], ["O", 0.5898, 0.4609, 0.8116], ["O", 0.2932, 0.2203, 0.7243], ["O", 0.5645, 0.9629, 0.8114], ["N", 0.8565, 0.4457, 0.2572], ["N", 0.5289, 0.9806, 0.5654], ["O", 0.0296, 0.6472, 0.5641], ["Zr", 0.963, 0.194, 0.8997], ["Zr", 0.0616, 0.1391, 0.2284], ["O", 0.614, 0.7805, 0.4135], ["O", 0.398, 0.7831, 0.8721], ["Zr", 0.8821, 0.7454, 0.5597], ["N", 0.6101, 0.4477, 0.2383], ["O", 0.2543, 0.6104, 0.9507], ["N", 0.7429, 0.0429, 0.0942], ["O", 0.4362, 0.7794, 0.6395], ["Si", 0.5943, 0.3125, 0.207], ["Si", 0.7289, 0.4863, 0.3087], ["O", 0.1238, 0.2176, 0.8485], ["Si", 0.7469, 0.7728, 0.0728], ["O", 0.4353, 0.3799, 0.684], ["O", 0.3733, 0.9971, 0.7322], ["N", 0.0443, 0.3177, 0.2098], ["O", 0.6471, 0.6852, 0.0514], ["N", 0.2679, 0.0176, 0.9301], ["N", 0.9102, 0.0433, 0.2656], ["O", 0.0663, 0.5006, 0.3649], ["O", 0.9466, 0.9279, 0.0664], ["O", 0.532, 0.2206, 0.2969], ["Si", 0.8816, 0.0368, 0.1203], ["Zr", 0.5979, 0.7394, 0.5842], ["Si", 0.6726, 0.9802, 0.5479], ["Zr", 0.6954, 0.0302, 0.9277], ["N", 0.0427, 0.519, 0.1292], ["O", 0.7589, 0.4356, 0.6719], ["Si", 0.5033, 0.0331, 0.698], ["Zr", 0.426, 0.9356, 0.9115], ["O", 0.9868, 0.8712, 0.4956], ["Si", 0.7169, 0.7512, 0.3264], ["O", 0.2387, 0.1867, 0.329], ["Si", 0.4513, 0.9003, 0.2308], ["O", 0.5087, 0.5505, 0.0027], ["N", 0.0476, 0.5654, 0.8689], ["O", 0.8133, 0.6386, 0.8617], ["Si", 0.8088, 0.1225, 0.6942], ["Zr", 0.0956, 0.9313, 0.9963], ["O", 0.7233, 0.8228, 0.202], ["Si", 0.4122, 0.2642, 0.7547], ["O", 0.7259, 0.8526, 0.5962], ["N", 0.7215, 0.2439, 0.1986], ["O", 0.3831, 0.9334, 0.0997], ["O", 0.1548, 0.2962, 0.5089], ["O", 0.6922, 0.6241, 0.2843], ["O", 0.1279, 0.9532, 0.6694], ["O", 0.2484, 0.8138, 0.5079], ["Zr", 0.8486, 0.3265, 0.124], ["O", 0.1638, 0.452, 0.6866], ["O", 0.6996, 0.0597, 0.6568], ["O", 0.4145, 0.2845, 0.897], ["Zr", 0.6614, 0.5687, 0.9091], ["Zr", 0.3527, 0.9333, 0.5144], ["Si", 0.6966, 0.514, 0.5694], ["N", 0.7505, 0.8632, 0.9522], ["N", 0.9483, 0.8275, 0.7202], ["O", 0.2076, 0.3857, 0.0124], ["Zr", 0.1056, 0.3999, 0.8325], ["O", 0.2584, 0.0826, 0.5324], ["N", 0.562, 0.5561, 0.5911], ["N", 0.9416, 0.1599, 0.0757], ["O", 0.5848, 0.6973, 0.7817], ["Zr", 0.691, 0.0782, 0.2579]]}, "run_times": ["r²SCAN and HSE06 on the channel's crystal in our DFT code (4 atoms): 11 s on 16 vCPUs (Intel Xeon).", "melt, quench and vibrations of the glass with PET-MAD, 6 runs (115 atoms): 1,240 to 1,887 s each on 4 vCPUs (Intel Xeon).", "r²SCAN relaxation of the glass in our DFT code, 6 runs (115 atoms): 171 to 528 s each on 16 vCPUs (AMD EPYC, Intel Xeon).", "levels of the glass in our DFT code, once with HSE06 and twice with dielectric-dependent PBE0, 6 runs (115 atoms): 303 to 547 s each on 16 vCPUs (Intel Xeon).", "melt and quench of the insulator on the channel with PET-MAD, 10 runs (291 atoms): 692 to 2,267 s each on 16 vCPUs (AMD EPYC, Intel Xeon).", "r²SCAN relaxation of the stack in our DFT code, 10 runs (381 atoms): 394 to 771 s each on 16 vCPUs (AMD EPYC, Intel Xeon)."]}